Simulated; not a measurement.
{"series": "Ions by the loss of O from V(O)Hₙ, in the gas", "what_changes": "the number of H ligands, n", "about": "These values are gathered from the members' own records, and the series may have further members that aren't given here. A pair of members is compared in the methods that have both. The methods disagree on it if two put it in opposite orders, each by more than any stated margin, and it's otherwise too close to tell if one is within that margin. Signs are counted likewise. A percentage is null where the mean size is within the margin. Agreement between methods doesn't show that they're right.", "quantities": [{"quantity": "the threshold at 0 K of dissociative attachment, with the electron on what is lost, in eV", "methods_and_checks": ["A threshold is the least energy that an electron has to bring for the parts at rest, with no barrier or resonance calculated, and a negative one means that the step gives out energy. Single points in PySCF, in a triple-zeta basis with diffuse functions (quadruple zeta for CCSD(T)), on ωB97X-D3(BJ) structures, with a shared spin–orbit shift and, unless the value is vertical, zero-point energy. A member may never have been made. Each ion has the lowest form that any start reached. Other isomers weren't searched for, and may lie lower. Thresholds of attachment aren't checked against measurements."], "members": [{"member": "e⁻ + VO → V + O⁻", "note": "The methods disagree on the spin of V: the sextet is lower in PBE0-D3(BJ) and r²SCAN-D4, by up to 0.53 eV. The relaxed V is taken as the quartet in every method. ωB97M-V is 0.52 eV from CCSD(T) for this value, so the main value is unsure. Its own record has more doubts.", "ωB97M-V": 4.58, "PBE0-D3(BJ)": 5.23, "r²SCAN-D4": 5.64, "B2GP-PLYP-D3(BJ)": 5.06, "CCSD(T)": 5.1}, {"member": "e⁻ + V(O)H → VH + O⁻", "note": "ωB97M-V is 0.57 eV from CCSD(T) for this value, so the main value is unsure. CCSD(T) is unsure, since its triples move it by 0.79 eV for this value.", "ωB97M-V": 4.7, "PBE0-D3(BJ)": 4.69, "r²SCAN-D4": 4.97, "B2GP-PLYP-D3(BJ)": 5.17, "CCSD(T)": 5.26}, {"member": "e⁻ + V(O)H2 → VH2 + O⁻", "note": "ωB97M-V is 0.76 eV from CCSD(T) for this value, so the main value is unsure. CCSD(T) is unsure, since its triples move it by 1.05 eV for this value.", "ωB97M-V": 4.51, "PBE0-D3(BJ)": 4.65, "r²SCAN-D4": 5.15, "B2GP-PLYP-D3(BJ)": 5.25, "CCSD(T)": 5.27}, {"member": "e⁻ + V(O)H3 → VH3 + O⁻", "note": "ωB97M-V is 0.92 eV from CCSD(T) for this value, so the main value is unsure. CCSD(T) is unsure, since its triples move it by 1.21 eV for this value.", "ωB97M-V": 4.33, "PBE0-D3(BJ)": 4.48, "r²SCAN-D4": 5.1, "B2GP-PLYP-D3(BJ)": 5.45, "CCSD(T)": 5.25}], "agreement": {"margin": 0.05, "all methods": {"on_each_member's_sign": {"agree": 4, "disagree": 0}, "on_each_pair's_order": {"agree": 0, "disagree": 6}}, "PBE0-D3(BJ) against ωB97M-V": {"on_each_member's_sign": {"agree": 4, "disagree": 0}, "on_each_pair's_order": {"agree": 4, "disagree": 1, "too_close_to_tell": 1}, "mean_difference": 0.233, "mean_absolute_difference_as_percent_of_the_mean_size": 5.2, "mean_absolute_difference_in_changes_between_members_as_percent_of_their_mean_size": 168.6}, "r²SCAN-D4 against ωB97M-V": {"on_each_member's_sign": {"agree": 4, "disagree": 0}, "on_each_pair's_order": {"agree": 2, "disagree": 3, "too_close_to_tell": 1}, "mean_difference": 0.685, "mean_absolute_difference_as_percent_of_the_mean_size": 15.1, "mean_absolute_difference_in_changes_between_members_as_percent_of_their_mean_size": 211.9}, "B2GP-PLYP-D3(BJ) against ωB97M-V": {"on_each_member's_sign": {"agree": 4, "disagree": 0}, "on_each_pair's_order": {"agree": 1, "disagree": 5}, "mean_difference": 0.702, "mean_absolute_difference_as_percent_of_the_mean_size": 15.5, "mean_absolute_difference_in_changes_between_members_as_percent_of_their_mean_size": 187.3}, "CCSD(T) against ωB97M-V": {"on_each_member's_sign": {"agree": 4, "disagree": 0}, "on_each_pair's_order": {"agree": 1, "disagree": 2, "too_close_to_tell": 3}, "mean_difference": 0.69, "mean_absolute_difference_as_percent_of_the_mean_size": 15.2, "mean_absolute_difference_in_changes_between_members_as_percent_of_their_mean_size": 118.6}}}, {"quantity": "the threshold at 0 K of dissociative ionisation, in eV", "methods_and_checks": ["A threshold is the least energy that an electron has to bring for the parts at rest, with no barrier or resonance calculated, and a negative one means that the step gives out energy. Single points in PySCF, in a triple-zeta basis with diffuse functions (quadruple zeta for CCSD(T)), on ωB97X-D3(BJ) structures, with a shared spin–orbit shift and, unless the value is vertical, zero-point energy. A member may never have been made. Each ion has the lowest form that any start reached. Other isomers weren't searched for, and may lie lower. The check that follows covers only the members that are marked as within it. On 16 measured thresholds of dissociative ionisation (of halomethanes, three hydrides and three carbonyls), ωB97M-V is off by a mean of 0.25 eV (2.1%), which passes the limit of 3% that was set beforehand, as do its trends."], "members": [{"member": "e⁻ + VO → V⁺ + O + 2 e⁻", "note": "ωB97M-V is 0.68 eV from CCSD(T) for this value, so the main value is unsure. CCSD(T) is unsure, since its triples move it by 1.03 eV for this value.", "ωB97M-V": 12.68, "PBE0-D3(BJ)": 12.96, "r²SCAN-D4": 13.5, "B2GP-PLYP-D3(BJ)": 13.12, "CCSD(T)": 13.35}, {"member": "e⁻ + V(O)H → VH⁺ + O + 2 e⁻", "note": "ωB97M-V is 0.51 eV from CCSD(T) for this value, so the main value is unsure. CCSD(T) is unsure, since its triples move it by 1.02 eV for this value.", "ωB97M-V": 13.1, "PBE0-D3(BJ)": 13.19, "r²SCAN-D4": 13.71, "B2GP-PLYP-D3(BJ)": 13.44, "CCSD(T)": 13.61}, {"member": "e⁻ + V(O)H2 → VH2⁺ (rearranged) + O + 2 e⁻", "note": "VH2⁺ has 1 new H–H contact at a bonding distance (0.77 Å). So this value isn't comparable with an intact ion's. ωB97M-V is 0.75 eV from CCSD(T) for this value, so the main value is unsure. CCSD(T) is unsure, since its triples move it by 1.35 eV for this value. Its own record has more doubts.", "ωB97M-V": 12.8, "PBE0-D3(BJ)": 12.77, "r²SCAN-D4": 13.58, "B2GP-PLYP-D3(BJ)": 13.25, "CCSD(T)": 13.54}, {"member": "e⁻ + V(O)H3 → VH3⁺ (rearranged) + O + 2 e⁻", "note": "VH3⁺ has 1 new H–H contact at a bonding distance (0.77 Å). So this value isn't comparable with an intact ion's. ωB97M-V is 0.89 eV from CCSD(T) for this value, so the main value is unsure. CCSD(T) is unsure, since its triples move it by 1.62 eV for this value.", "ωB97M-V": 12.67, "PBE0-D3(BJ)": 12.7, "r²SCAN-D4": 13.67, "B2GP-PLYP-D3(BJ)": 13.54, "CCSD(T)": 13.56}], "agreement": {"margin": 0.05, "all methods": {"on_each_member's_sign": {"agree": 4, "disagree": 0}, "on_each_pair's_order": {"agree": 2, "disagree": 4}}, "PBE0-D3(BJ) against ωB97M-V": {"on_each_member's_sign": {"agree": 4, "disagree": 0}, "on_each_pair's_order": {"agree": 4, "disagree": 1, "too_close_to_tell": 1}, "mean_difference": 0.0925, "mean_absolute_difference_as_percent_of_the_mean_size": 0.8, "mean_absolute_difference_in_changes_between_members_as_percent_of_their_mean_size": 70.2}, "r²SCAN-D4 against ωB97M-V": {"on_each_member's_sign": {"agree": 4, "disagree": 0}, "on_each_pair's_order": {"agree": 3, "disagree": 1, "too_close_to_tell": 2}, "mean_difference": 0.803, "mean_absolute_difference_as_percent_of_the_mean_size": 6.3, "mean_absolute_difference_in_changes_between_members_as_percent_of_their_mean_size": 85.8}, "B2GP-PLYP-D3(BJ) against ωB97M-V": {"on_each_member's_sign": {"agree": 4, "disagree": 0}, "on_each_pair's_order": {"agree": 3, "disagree": 2, "too_close_to_tell": 1}, "mean_difference": 0.525, "mean_absolute_difference_as_percent_of_the_mean_size": 4.1, "mean_absolute_difference_in_changes_between_members_as_percent_of_their_mean_size": 113.5}, "CCSD(T) against ωB97M-V": {"on_each_member's_sign": {"agree": 4, "disagree": 0}, "on_each_pair's_order": {"agree": 3, "disagree": 0, "too_close_to_tell": 3}, "mean_difference": 0.702, "mean_absolute_difference_as_percent_of_the_mean_size": 5.5, "mean_absolute_difference_in_changes_between_members_as_percent_of_their_mean_size": 85.8}}}, {"quantity": "the threshold at 0 K of dissociative attachment, with the electron on what remains, in eV", "methods_and_checks": ["A threshold is the least energy that an electron has to bring for the parts at rest, with no barrier or resonance calculated, and a negative one means that the step gives out energy. Single points in PySCF, in a triple-zeta basis with diffuse functions (quadruple zeta for CCSD(T)), on ωB97X-D3(BJ) structures, with a shared spin–orbit shift and, unless the value is vertical, zero-point energy. A member may never have been made. Each ion has the lowest form that any start reached. Other isomers weren't searched for, and may lie lower. Thresholds of attachment aren't checked against measurements."], "members": [{"member": "e⁻ + VO → V⁻ + O", "note": "ωB97M-V is 0.52 eV from CCSD(T) for this value, so the main value is unsure. CCSD(T) is unsure, since its triples move it by 0.76 eV for this value.", "ωB97M-V": 5.6, "PBE0-D3(BJ)": 5.8, "r²SCAN-D4": 6.22, "B2GP-PLYP-D3(BJ)": 6.11, "CCSD(T)": 6.12}, {"member": "e⁻ + V(O)H → VH⁻ + O", "note": "ωB97M-V is 0.37 eV from CCSD(T) for this value, so the main value is unsure. CCSD(T) is unsure, since its triples move it by 0.84 eV for this value.", "ωB97M-V": 5.6, "PBE0-D3(BJ)": 5.61, "r²SCAN-D4": 6.02, "B2GP-PLYP-D3(BJ)": 6.02, "CCSD(T)": 5.96}, {"member": "e⁻ + V(O)H2 → VH2⁻ + O", "note": "ωB97M-V is 0.68 eV from CCSD(T) for this value, so the main value is unsure. CCSD(T) is unsure, since its triples move it by 1.15 eV for this value.", "ωB97M-V": 5.28, "PBE0-D3(BJ)": 5.24, "r²SCAN-D4": 5.88, "B2GP-PLYP-D3(BJ)": 5.96, "CCSD(T)": 5.96}, {"member": "e⁻ + V(O)H3 → VH3⁻ + O", "note": "ωB97M-V is 0.89 eV from CCSD(T) for this value, so the main value is unsure. CCSD(T) is unsure, since its triples move it by 1.48 eV for this value.", "ωB97M-V": 4.27, "PBE0-D3(BJ)": 4.34, "r²SCAN-D4": 5.18, "B2GP-PLYP-D3(BJ)": 5.4, "CCSD(T)": 5.16}], "agreement": {"margin": 0.05, "all methods": {"on_each_member's_sign": {"agree": 4, "disagree": 0}, "on_each_pair's_order": {"agree": 4, "disagree": 0, "too_close_to_tell": 2}}, "PBE0-D3(BJ) against ωB97M-V": {"on_each_member's_sign": {"agree": 4, "disagree": 0}, "on_each_pair's_order": {"agree": 5, "disagree": 0, "too_close_to_tell": 1}, "mean_difference": 0.06, "mean_absolute_difference_as_percent_of_the_mean_size": 1.5, "mean_absolute_difference_in_changes_between_members_as_percent_of_their_mean_size": 18.1}, "r²SCAN-D4 against ωB97M-V": {"on_each_member's_sign": {"agree": 4, "disagree": 0}, "on_each_pair's_order": {"agree": 5, "disagree": 0, "too_close_to_tell": 1}, "mean_difference": 0.637, "mean_absolute_difference_as_percent_of_the_mean_size": 12.3, "mean_absolute_difference_in_changes_between_members_as_percent_of_their_mean_size": 34.6}, "B2GP-PLYP-D3(BJ) against ωB97M-V": {"on_each_member's_sign": {"agree": 4, "disagree": 0}, "on_each_pair's_order": {"agree": 5, "disagree": 0, "too_close_to_tell": 1}, "mean_difference": 0.685, "mean_absolute_difference_as_percent_of_the_mean_size": 13.2, "mean_absolute_difference_in_changes_between_members_as_percent_of_their_mean_size": 53.4}, "CCSD(T) against ωB97M-V": {"on_each_member's_sign": {"agree": 4, "disagree": 0}, "on_each_pair's_order": {"agree": 4, "disagree": 0, "too_close_to_tell": 2}, "mean_difference": 0.613, "mean_absolute_difference_as_percent_of_the_mean_size": 11.8, "mean_absolute_difference_in_changes_between_members_as_percent_of_their_mean_size": 40.6}}}]}